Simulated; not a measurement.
{"formula": "TlBr", "space_group": "Pm-3m", "property": "sound speeds, the Debye temperature, and rough estimates of the thermal conductivity", "method": {"name": "Christoffel's equation for sound, starting from the crystal as relaxed in OFR2", "program": "VASP 6.6.1", "run_in": "OFR2", "by_quantity": ["Debye temperature, longitudinal speed of sound, transverse speed of sound: OFR2, from the elastic constants"], "in_general": "The elastic constants, from strained cells in the ground state's own method, give the speeds and the Debye temperature. Cahill's model gives the conductivity of a glass, and Slack's formula a rough one for the crystal, with no scattering calculated and the anharmonicity guessed from Poisson's ratio. In our test on 51 measured crystals, with r²SCAN's elastic constants, Slack's was typically off by a factor of 2.6, either way. The ground state's own program gives the stresses. Our own scripts fit the elastic constants to them, and apply the published formulas."}, "structure": {"cell": {"a": 3.928}, "sites": [["Tl", "1a", 0, 0, 0], ["Br", "1b", 0.5, 0.5, 0.5]], "relaxed_in": "OFR2", "starting_structure": "a measured one from the Crystallography Open Database"}, "values": {"longitudinal_sound_speed_of_a_polycrystal_in_km/s": 2.33, "shear_sound_speed_of_a_polycrystal_in_km/s": 1.2, "Debye_mean_of_the_sound_speeds_in_km/s": 1.34, "highest_sound_speed_in_any_direction_in_km/s": 2.4, "lowest_sound_speed_in_any_direction_in_km/s": 1.14, "acoustic_impedance_of_a_polycrystal_in_MRayl": 18.1, "Debye_temperature_from_the_elastic_constants_in_K": 128, "least_lattice_thermal_conductivity_at_300_K_by_Cahill's_model_in_W/(m_K)": 0.27, "lattice_thermal_conductivity_at_300_K_by_Slack's_formula_in_W/(m_K)": 1.6}, "notes_on_the_results": {"notes": ["Sound, from the elastic constants by VASP's OFR2: in a polycrystal 2.33 km/s lengthwise and 1.20 in shear, from a bulk modulus of 27.4 GPa, a shear modulus of 11.1 GPa and a density of 7.79 g/cm³. Its acoustic impedance is 18.1 MRayl.", "The three waves' speeds in km/s are 2.40, 1.14 and 1.14 along a. Over all directions they range from 1.14 to 2.40.", "Debye temperature: 128 K, from a mean speed of 1.34 km/s, which is over the single crystal's directions and weights the slowest waves most.", "Cahill's model gives 0.27 W/(m K) at 300 K for the conductivity that its lattice would have as a glass, which is roughly the least that it could have.", "Slack's formula gives 1.6 W/(m K) at 300 K, for 2 atoms in the primitive cell and a Grüneisen parameter of 1.91, which is only guessed from Poisson's ratio, 0.32. No scattering of phonons was calculated."]}, "run_times": {"this_calculation": ["The learned potential PET-OMat, finite-difference Hessian to precondition DFT's relaxation, 2 runs (2 atoms): 1 s each on 4 vCPUs (AMD EPYC).", "VASP, OFR2 relaxation in a fixed cell for the elastic constants, 2 runs (2 atoms, 500 k-points, 1 step): 24 to 38 s each on 16 vCPUs.", "Together these used 17 vCPU-minutes."]}}